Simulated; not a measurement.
{"formula": "Sr8PN2", "space_group": "C2/m", "property": "electric field gradients and quadrupole couplings", "method": {"name": "r²SCAN+rVV10", "program": "dft", "known_error": "These runs use the DFT code's usual PAW data, as the ground state did."}, "notes": ["The gradients are for atoms at rest. Vzz is the tensor's principal value of largest size. A coupling is the size of eQVzz/h, for the isotope's tabulated quadrupole moment Q (Stone, IAEA, INDC(NDS)-0833, 2021). A site's number counts its element's sites in the structure's order.", "The gradients are those of the magnetic state, whose order, uneven filling of the orbitals or slight distortion can give a site a gradient or an asymmetry that the structure's symmetry forbids. Where it makes a site's atoms differ, the largest is given. An NQR line leaves out the hyperfine field of that order, which would split it.", "The remaining notes are on the crystal's structure and ground state.", "r²SCAN+rVV10 can give a metal moments that are too large, or that the real one lacks, and can choose the wrong order."], "caution": "Some of these results are doubtful; see the notes after them.", "structure": {"cell": {"a": 13.416, "b": 10.225, "c": 6.783, "beta": 90.78}, "sites": [["Sr", "4i", 0.185, 0, 0.2579], ["Sr", "4i", 0.3709, 0, 0.7191], ["Sr", "8j", 0.1159, 0.181, 0.7451], ["P", "2a", 0, 0, 0], ["N", "4i", 0.2042, 0, 0.6064]], "relaxed_in": "r²SCAN+rVV10", "starting_structure": "a calculated one from the Alexandria database"}, "values": {"sites": {"Sr1": {"Vzz_1e21_V_per_m2": -15.5, "asymmetry": 0.38, "isotope": "87Sr", "quadrupole_coupling_size_MHz": 115, "highest_NQR_line_MHz": 18.9}, "Sr2": {"Vzz_1e21_V_per_m2": -12.2, "asymmetry": 0.19, "isotope": "87Sr", "quadrupole_coupling_size_MHz": 90.2, "highest_NQR_line_MHz": 15.0}, "Sr3": {"Vzz_1e21_V_per_m2": 8.36, "asymmetry": 0.93, "isotope": "87Sr", "quadrupole_coupling_size_MHz": 61.6, "highest_NQR_line_MHz": 9.52}, "P": {"Vzz_1e21_V_per_m2": -3.19, "asymmetry": 0.25}, "N": {"Vzz_1e21_V_per_m2": 0.66, "asymmetry": 0.74, "Vzz_axis": "along b", "isotope": "14N", "quadrupole_coupling_size_MHz": 0.327, "highest_NQR_line_MHz": 0.305}}}, "ground_state": {"method": "r²SCAN+rVV10", "program": "dft", "energy_above_hull_meV_per_atom": 130, "magnetic_order": "ferromagnetic", "kind_of_order_is_decided_in_this_method": false}, "notes_on_the_results": {"notes": ["At Sr1, Sr2, Sr3 and P, a coarser mesh of k-points may change the gradient by up to a quarter, or by 0.04 × 10²¹ V/m² where it is small.", "Where the asymmetry is near 1, Vzz's sign and axis say little.", "The remaining notes are on the crystal's structure and ground state.", "The magnetic order is undecided, since no order with opposed spins was tried."]}, "run_times": {"this_property": ["r²SCAN+rVV10 single point with electric field gradients (11 atoms, 448 k-points, spin-polarised): 2.0 min on 16 vCPUs (Intel Xeon).", "r²SCAN+rVV10 single point with electric field gradients on a coarser k-mesh as a check (11 atoms, 192 k-points, spin-polarised): 3.6 min on 4 vCPUs (Intel Xeon).", "Together these used 46 vCPU-minutes."]}}